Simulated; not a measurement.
{"formula": "ZrTi3Sb4", "space_group": "R3", "property": "plasma frequency and Fermi velocity", "method": {"name": "r²SCAN", "program": "The DFT code and BoltzTraP2 26.3.1", "known_error": "In our tests on 28 metals, its plasma frequencies missed the measured ones by 13% in the median and were mostly too high, most of all in the magnets Fe and FeSn, at 1.7 and 2.6 times the measured."}, "notes": ["BoltzTraP2 interpolated the bands from 586 irreducible k-points. The sums over the Fermi surface are at 300 K, without spin–orbit coupling. The plasma frequency is Drude's, unscreened. All electrons are taken to have one mean free path λ, which isn't calculated. Correlations that make electrons heavier are left out."], "structure": {"cell": {"a": 7.731, "c": 9.506}, "sites": [["Zr", "3a", 0, 0, 0], ["Ti", "9b", 0.0214, 0.7604, 0.4774], ["Sb", "3a", 0, 0, 0.6955], ["Sb", "9b", 0.1041, 0.3978, 0.9127]], "relaxed_in": "r²SCAN", "starting_structure": "a calculated one from the Open Quantum Materials Database"}, "values": {"plasma_frequency_eV": 3.41, "rms_fermi_velocity_1e5_m_per_s": 4.21, "resistivity_times_mean_free_path_1e-16_ohm_m2": 18.5, "lowest_plasma_frequency_eV": 3.38, "highest_plasma_frequency_eV": 3.42, "resistivity_times_mean_free_path_along_best_axis_1e-16_ohm_m2": 18.5, "resistivity_times_mean_free_path_along_worst_axis_1e-16_ohm_m2": 18.6}, "ground_state": {"method": "r²SCAN", "program": "dft", "energy_above_hull_meV_per_atom": 50, "magnetic_order": "none"}, "notes_on_the_results": {"notes": ["The plasma frequency is 3.42 eV in the ab plane and 3.38 along c, with a root mean square of 3.41. On their own k-mesh, these sums have 0.51 states per eV and atom at the Fermi level.", "The resistivity times λ is 18.5 × 10⁻¹⁶ Ω m² in the ab plane and 18.6 along c, with a harmonic mean of 18.5."]}, "run_times": {"this_property": ["r²SCAN single point with band energies (8 atoms, 250 k-points, bands at 78 k-points): 22 s on 4 vCPUs (AMD EPYC).", "r²SCAN single point with band energies, 4 runs (8 atoms, 250 k-points): from 16 s (bands at 232 k-points) to 23 s (bands at 586 k-points) on 16 vCPUs (AMD EPYC), summing to 81 s.", "BoltzTraP2, band interpolation and Boltzmann transport, 3 runs (8 atoms, 5 bands): from 3 s (78 irreducible k-points) to 4 s (586 irreducible k-points) on 4 vCPUs, summing to 11 s.", "Together these used 24 vCPU-minutes."]}}